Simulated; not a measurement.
{"film": "amorphous In₂O₃", "defect": "one H in an oxygen vacancy", "series": "Single H atoms in oxygen vacancies in amorphous In₂O₃, from site to site", "method": "Plane-wave PAW DFT in our DFT code, at the one k-point (¼, ¼, ¼) and at the film's own fixed lattice. r²SCAN found the structures, with the middle of a smooth cutoff at 330 eV in the searches and then at 540 eV. HSE06, DD-PBE0 and HISS are single points at those structures, at 510 eV. DD-PBE0 has 1/ε∞ = 0.243 of exact exchange, by the film's calculated ε∞, and HISS is a double range-separated hybrid. An even number of electrons was relaxed without spin, and then tested for a lower magnetic state in r²SCAN, but in the hybrids only at saddles with a narrow gap. \"HSE06, relaxed\" is no single point, but has each structure converged again in HSE06. At each charge DFT relaxed starting structures about the site, and for a full shell that stayed there a learned potential proposed more. The lowest form at the site was taken, which needn't be the lowest in the cell. Where hops were searched, it then settled, step by step, into any lower minimum that it reaches with its electrons kept, either over less than 0.2 eV or, if that minimum is no hop away, by a way no higher than its lowest hop. Values are for the settled form unless they say otherwise. Only forms with the H on metal were searched, and a hydroxyl beside trapped electrons may lie lower. Further electrons count as the defect's if a metal within 4.2 Å of the H has a good share of them, so their trap may be a new bond beside it. Some starts at −1 moved metals or an O by 1 to 3 Å to make room for one, and how fast such a form arises is unknown. The learned potential followed up only the first round of those starts, and only where that gave a new or lower form. A formation energy has the Fermi level at the conduction edge, counts O from ½O₂ and H from ½H₂ at rest, and has Kumagai and Oba's correction for a charge's images. A level (q/q′) is the Fermi level at which those charges tie. Levels are counted from the same method's conduction edge in the perfect cell, with its atoms at rest, so a negative one is in the gap and a positive one in the band. That edge is at Γ, from a 2×2×2 mesh. Electrons that spread over more than a quarter of the atoms are the band's, and give no value. Atoms' shares and charges, lengths and harmonic wavenumbers are r²SCAN's. A free energy adds the ideal gas and three modes for each atom that comes or goes, and no other change in the film's vibrations or edges. To see whether the glass itself had relaxed, each full shell's form was undone, with any missing O put back in the best of up to 25 holes. A form one hop away wasn't, and may include such a gain. It's the end of one of the lowest few hops, and others may end lower. In, Ga and Zn count as bonded to O within 2.65, 2.35 and 2.5 Å, and to H within 2.45, 2.2 and 2.25. A bond to O is broken or made if it passes that by 0.15 Å on both sides. Coordinates are in Å from the O, the vacant site, the H or the middle of two H.", "film's_making": "The film is modelled by 7 cubic, periodic and stoichiometric cells of 180 atoms, with no surface and no hydrogen of their own. A learned potential cooled each from a melt, at 30 K/ps from 1,900 to 700 K, at no pressure. Most compositions were cooled more slowly, but those like this one then tend to crystallise. 5 more of this film's cells were dropped for beginning to crystallise. r²SCAN relaxed the cells to zero pressure, though a cube keeps a shear stress of about 1 GPa, and aged them: it put a vacancy (neutral, and +2) or a proton at each O, or a hydride beside each metal atom, relaxed, undid that and relaxed again, and kept any form that was over 0.04 eV lower with no O–O or metal–metal bond. A wider search can still find lower ones. A sputtered or ALD film isn't made so, and its structure may differ.", "known_errors": "At 34 sites r²SCAN's search was repeated with twice the effort and another seed. Of their 60 forms, 49 kept their energy within 0.05 eV. Seven came out lower, by up to 0.4 eV (about 30% of r²SCAN's gap), and four higher, by up to 0.75. Forms in five compositions were relaxed again in cells eight times as large, in r²SCAN at the lower cutoff and with no new search. Some bare vacancies then gave their electrons to the band, and fell by 0.4 to 1.5 eV (30% of r²SCAN's gap or more), so the small cell can hold forms that a film wouldn't. They were all three neutral ones whose filled level lay within 0.3 eV of the conduction edge, three of 13 from there to 0.7, and seven of nine at +1 within 0.6, but none of 13 deeper forms. With electrons kept at the defect, 39 levels moved by 0.05 eV (root mean square; 4% of that gap), and 81 formation energies by 0.06, but 20 others, in which more than five atoms move over 0.5 Å, by 0.18 (15%). At the same structures, 16 r²SCAN levels differed in VASP by 0.04 eV, and 40 formation energies by 0.07 (root mean squares; 3 and 5% of the gap). From each method's conduction edge, 29 levels lay on average 0.57 eV higher in r²SCAN than in the RPA with G₀W₀'s edge, and 0.40 higher in HSE06 (19 and 14% of G₀W₀'s gap). DD-PBE0's and HISS's differed from the RPA's by 2 and 5% of it (root mean squares), though their gaps are 17% wider. Those tests were made before starts that rearrange the film were added at −1. With about twice the starts, that form's energy then stayed within 0.05 eV at 11 of 16 sites, fell at two, by up to 0.7 eV (about half of r²SCAN's gap), and rose at three, by up to 0.5. In cells eight times as large, 20 forms with two electrons trapped beside one H were relaxed again too. Five of the nine whose filled level lay over r²SCAN's conduction edge or within 0.3 eV of it gave them to the band, but none of 11 deeper ones. With their electrons kept, their levels moved by 0.05 eV (root mean square; 3% of r²SCAN's gap). ", "lab_check": "We found no measured thermodynamic level or formation energy of this defect in an amorphous film, so those and their trends with composition are unchecked. In crystalline ZnO, r²SCAN makes H on an O site a shallow donor, as is observed. Five of hydrogen's harmonic wavenumbers in crystalline ZnO and In₂O₃ were 5.3% from measured ones in r²SCAN (root mean square, with the stretches' anharmonicity taken out), which just misses our bar of 5%. This defect's two were 8% low and 5% high. HSE06's gap of amorphous InGaZnO₄ is 21% under measured ones, and DD-PBE0's and HISS's are 8 to 9% over.", "cell": {"atoms": "In72 O108", "side_Å": 13.44, "film's_density_g/cm³": 6.77}, "site": "cell 4, site 143 (In3), an O that was chosen at random, apart from its cell's others", "that_O_in_the_perfect_film": {"its_metals_(and_how_many_O_each_has)": "In at 2.23 Å (6 O), In at 2.24 Å (6 O), In at 2.25 Å (6 O)", "Bader_charge_e": -1.29, "electron's_potential_energy_over_the_mean_at_O_eV": 0.42, "atoms_within_3.5_Å_xyz": "O 0.00 0.00 0.00; In 2.12 0.54 0.42; In 0.04 -2.01 0.99; In -0.65 0.38 -2.12; In -1.91 0.52 1.82; O 2.11 -1.37 1.43; O -1.42 -1.57 -2.18; O 1.53 1.53 2.15; O -0.85 -0.98 2.76; O -1.57 2.48 1.11; O -2.53 1.36 -1.62; O 1.05 -0.39 -3.11; O 2.40 1.83 -1.39; O -3.41 -0.14 0.54; O -1.81 -2.95 0.27"}, "cell's_gap_eV": {"r²SCAN": 0.99, "HSE06": 1.93, "DD-PBE0": 2.55, "HISS": 2.83, "HSE06, relaxed": 2.04}, "calculated_static_permittivity_in_the_correction": 15.9, "charges": [{"charge": "+1", "starting_structures": "28", "hydrogen_is": "H on metal", "hydrogen": [{"nearest_O_Å": 2.665, "its_metals": "In at 1.86 Å (5 O), In at 2.34 Å (5 O)", "Bader_charge_e": -0.46}], "from_the_chosen_site_Å": 0.7, "film's_change": {"furthest_move": "In by 0.57 Å", "move_over_0.5_Å": "1 In"}, "atoms_within_3.5_Å_xyz": "H 0.00 0.00 0.00; In 0.42 -1.67 0.70; In -1.54 0.88 1.53; O -0.50 -0.62 2.54; O -0.87 -1.07 -2.46; O 2.54 -0.93 1.03; O -2.97 0.24 0.15; O -1.39 -2.64 -0.11; In -0.31 0.89 -2.91; O -1.09 2.79 0.70; O 1.93 1.89 1.75; In 3.06 1.01 0.29; In -2.73 -1.26 -1.34; O -2.05 1.75 -2.04", "H's_wavenumbers_cm⁻¹": [1275, 687, 619], "formation_energy_eV": {"r²SCAN": 2.22, "HSE06": 2.1, "DD-PBE0": 2.38, "HISS": 2.64, "HSE06, relaxed": 2.15}, "of_which_the_images'_correction_in_r²SCAN_eV": 0.08, "to_add_for_a_free_energy_eV": {"for its O, against 0.2 bar of O₂": {"100 °C": -0.36}, "for its H, against 0.05 bar of H₂": {"100 °C": 0.27}, "note": "Those two gases can't be in equilibrium together. In H₂, water sets a far lower potential for O, which wasn't calculated."}}, {"charge": "0", "starting_structures": "2, of which 1 gave electrons to the conduction band", "hydrogen_is": "H on metal", "hydrogen": [{"nearest_O_Å": 2.721, "its_metals": "In at 1.89 Å (5 O)", "Bader_charge_e": -0.48}], "trapped_electrons": {"of_the_highest_filled_level": "In with 4 O has 25% (and gains 0.46 e), In with 4 O has 12% (and gains 0.30 e)", "closest_of_those_metals": "In–In at 3.45 Å, against 3.42 in the perfect film"}, "from_the_chosen_site_Å": 0.56, "film's_change": {"furthest_move": "O by 3.19 Å", "move_over_0.5_Å": "2 O and 1 In", "bonds_broken": "4 In–O", "bonds_made": "6 In–O"}, "trapped_electrons'_Kohn–Sham_level_eV": {"r²SCAN": -0.8, "HSE06": -1.39, "DD-PBE0": -2.0, "HISS": -2.08}, "formation_energy_eV": {"r²SCAN": 5.98, "HSE06": 5.84, "DD-PBE0": 5.85, "HISS": 6.16}}, {"charge": "−1", "starting_structures": "87, of which 77 gave electrons to the conduction band", "hydrogen_is": "H on metal", "hydrogen": [{"nearest_O_Å": 2.649, "its_metals": "In at 1.87 Å (5 O), In at 2.32 Å (5 O)", "Bader_charge_e": -0.48}], "trapped_electrons": {"of_the_highest_filled_level": "In with 4 O has 20% (and gains 0.68 e), In with 4 O has 13% (and gains 0.51 e)", "closest_of_those_metals": "In–In at 3.04 Å, against 3.42 in the perfect film"}, "from_the_chosen_site_Å": 0.77, "film's_change": {"furthest_move": "O by 3.21 Å", "move_over_0.5_Å": "2 O and 1 In", "bonds_broken": "4 In–O", "bonds_made": "6 In–O"}, "atoms_within_3.5_Å_xyz": "H 0.00 0.00 0.00; In 0.48 -1.65 0.72; In -1.47 0.91 1.55; O -0.40 -0.57 2.55; O -0.83 -1.02 -2.49; O 2.55 -0.81 1.08; O -1.32 -2.62 -0.12; O -2.93 0.33 0.16; In -0.22 0.94 -2.90; O -1.10 2.82 0.70; In 2.90 1.16 0.27; In -2.65 -1.19 -1.32; O -1.96 1.76 -2.02", "H's_wavenumbers_cm⁻¹": [1280, 698, 621], "trapped_electrons'_Kohn–Sham_level_eV": {"r²SCAN": -0.63, "HSE06": -1.22, "DD-PBE0": -1.83, "HISS": -1.82, "HSE06, relaxed": -1.24}, "formation_energy_eV": {"r²SCAN": 5.6, "HSE06": 5.26, "DD-PBE0": 4.98, "HISS": 5.21, "HSE06, relaxed": 5.23}, "of_which_the_images'_correction_in_r²SCAN_eV": 0.04, "to_add_for_a_free_energy_eV": {"for its O, against 0.2 bar of O₂": {"100 °C": -0.36}, "for its H, against 0.05 bar of H₂": {"100 °C": 0.27}, "note": "Those two gases can't be in equilibrium together. In H₂, water sets a far lower potential for O, which wasn't calculated."}}], "level_(+1/−1)_from_the_conduction_edge_eV": {"r²SCAN": 1.69, "HSE06": 1.58, "DD-PBE0": 1.3, "HISS": 1.29, "HSE06, relaxed": 1.54}, "stable_charge_at_the_conduction_edge,_before_any_hop": {"r²SCAN": "+1", "HSE06": "+1", "DD-PBE0": "+1", "HISS": "+1", "HSE06, relaxed": "+1"}, "those_methods_agree_on_it": true, "formation_energy_of_this_site's_vacancy_with_no_H,_before_any_settling_elsewhere,_by_charge_eV": {"+2": {"r²SCAN": 1.57, "HSE06": 1.53, "DD-PBE0": 2.09, "HISS": 2.46, "HSE06, relaxed": 1.6}}, "energy_of_filling_it_from_H₂,_for_each_H,_with_electrons_at_the_conduction_edge_eV": {"from charge +2 to +1": {"r²SCAN": 0.65, "HSE06": 0.57, "DD-PBE0": 0.29, "HISS": 0.17, "HSE06, relaxed": 0.56}}, "notes": ["At charge 0, relaxing in HSE06 led to another structure, with a move of 1.1 Å, so that has no value.", "At charge −1, the film doesn't go back once the defect is undone, but in r²SCAN stays 1.34 eV over where it began."], "note_on_the_runs": "A run of rough relaxations has up to four, with the time of all and the steps of the longest.", "run_times": ["rough r²SCAN relaxations of a search, in our DFT code, 13 runs (180 atoms): 72 to 410 s each on 8 vCPUs (AMD EPYC, Intel Xeon).", "relaxations with a learned potential, and not DFT (180 atoms): 9 s on one shared H100.", "rough r²SCAN relaxations of a search, in our DFT code, 37 runs (180 atoms): 156 to 2,856 s each on 4 vCPUs (AMD EPYC, AMD EPYC 9755, Intel Xeon).", "r²SCAN relaxation and single point, in our DFT code, 4 runs (180 atoms): 345 to 905 s each on 8 vCPUs (AMD EPYC, AMD EPYC 9755).", "single points in HSE06, DD-PBE0, HISS, with the search for lower states, in our DFT code, 2 runs (180 atoms): 40 to 52 s each on one H200.", "HSE06 relaxation and single point, in our DFT code, 2 runs (180 atoms): 22 to 30 s each on one H200.", "r²SCAN force constants by finite differences, in our DFT code, 3 runs (180 atoms): 315 to 372 s each on 8 vCPUs (AMD EPYC, AMD EPYC 9755).", "single points in HSE06, DD-PBE0, HISS, with the search for lower states, in our DFT code, 2 runs (180 atoms): 39 to 155 s each on one H100.", "HSE06 relaxation and single point, in our DFT code, 2 runs (180 atoms): 26 to 82 s each on one H100.", "the molecule O₂ in each method, in our DFT code (2 atoms): 53 s on one H200.", "the molecule H₂ in each method, in our DFT code (2 atoms): 69 s on one H200.", "rough r²SCAN relaxations of a search, in our DFT code (180 atoms): 16 s on one H200.", "r²SCAN relaxation and single point, in our DFT code (180 atoms): 17 s on one H200.", "single points in r²SCAN, HSE06, DD-PBE0, HISS, with the search for lower states, in our DFT code (180 atoms): 139 s on one H200.", "single points in HSE06, with the search for lower states, in our DFT code (180 atoms): 42 s on one H200."]}